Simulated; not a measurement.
{"material": "amorphous Al₆₀Si₄₀ oxynitride with 8% N", "nominal_atomic_percent": {"Al": 22.77, "N": 4.96, "O": 57.08, "Si": 15.18}, "how_its_cells_were_made": "The learned potential PET-MAD-S 1.6 cooled 6 melts of about 101 atoms (starting temperature 3700 to 4300 K) at 82 to 95 K/ps, with its pressure corrected to DFT's, to 45% of their starting temperature, and then to 300 K in a few ps. VASP, in r²SCAN+rVV10 without spin, then relaxed each glass's atoms and volume at 0 K. Springs kept the hot anions from pairing. So fast a quench leaves more disorder than a real glass has, and the composition may really crystallise or unmix.", "cell": "Number 1 of 6. One cell's values scatter about the glass's.", "atoms_in_the_cell": {"Al": 23, "N": 5, "O": 57, "Si": 15}, "structure": {"method": "A learned potential's quench, last relaxed in r²SCAN+rVV10 by our DFT code.", "cubic_cell_side_angstrom": 10.606, "positions_angstrom": {"Al": [[5.56, 4.01, 8.84], [9.18, 2.17, 9.01], [9.28, 7.36, 0.98], [5.03, 6.59, 8.76], [7.65, 7.45, 7.26], [6.51, 9.01, 10.41], [2.74, 5.27, 1.8], [3.34, 9.39, 4.71], [10.2, 6.23, 7.03], [7.46, 1.12, 3.96], [0.34, 8.76, 9.08], [1.35, 0.65, 8.7], [2.71, 5.58, 7.98], [5.45, 6.13, 3.08], [5.59, 0.95, 0.55], [8.48, 8.96, 5.09], [6.82, 8.93, 2.56], [0.48, 5.3, 10.06], [8.26, 4.94, 2.58], [1.66, 7.93, 1.03], [1.87, 4.77, 5.17], [3.5, 8.78, 9.14], [9.73, 6.46, 4.35]], "N": [[0.82, 2.24, 2.17], [5.7, 9.7, 1.38], [0.89, 5.05, 8.19], [8.8, 1.44, 2.75], [8.0, 1.08, 8.22]], "O": [[4.26, 8.13, 5.37], [9.88, 8.32, 4.17], [8.86, 6.98, 5.88], [0.55, 5.94, 5.36], [10.4, 2.41, 4.63], [9.28, 6.44, 2.52], [10.18, 10.32, 8.66], [1.23, 8.14, 2.66], [3.86, 0.44, 5.45], [3.25, 7.15, 8.48], [7.8, 8.32, 0.99], [1.61, 3.4, 6.19], [2.07, 4.42, 3.43], [6.54, 5.42, 9.53], [5.89, 6.86, 7.18], [1.89, 9.53, 9.0], [6.1, 0.01, 9.66], [6.6, 5.14, 2.38], [6.2, 7.64, 3.63], [3.07, 3.62, 1.36], [0.07, 8.23, 0.19], [5.47, 5.76, 4.94], [7.64, 9.9, 3.8], [8.52, 6.08, 8.02], [9.67, 3.94, 6.6], [6.94, 8.45, 5.87], [3.33, 5.25, 6.26], [9.05, 10.03, 6.3], [8.49, 3.73, 9.17], [1.64, 6.15, 0.63], [5.43, 1.19, 7.22], [5.76, 2.42, 9.43], [3.91, 6.33, 2.37], [3.9, 0.77, 0.88], [9.31, 5.95, 10.41], [3.13, 8.81, 0.52], [8.77, 3.81, 1.43], [8.93, 4.68, 4.24], [3.52, 9.7, 3.03], [0.17, 2.2, 8.18], [4.1, 4.96, 8.95], [0.33, 10.59, 3.51], [2.69, 1.22, 7.72], [3.09, 1.87, 3.49], [7.84, 2.36, 5.19], [7.93, 8.85, 8.45], [4.2, 9.63, 7.78], [0.09, 7.59, 7.93], [4.49, 3.23, 5.06], [9.51, 1.76, 0.16], [1.39, 1.15, 10.34], [1.7, 9.09, 5.1], [5.27, 8.02, 9.71], [5.78, 4.13, 7.11], [5.73, 1.27, 3.75], [6.9, 1.92, 1.04], [0.6, 3.71, 10.55]], "Si": [[4.38, 1.73, 4.44], [2.3, 2.93, 2.59], [0.52, 3.56, 7.33], [3.97, 0.46, 7.16], [0.7, 9.07, 3.86], [0.55, 2.23, 0.5], [10.39, 1.47, 3.29], [8.17, 5.26, 9.36], [4.0, 9.88, 1.53], [8.4, 2.26, 1.37], [9.13, 3.3, 5.16], [4.84, 4.55, 5.91], [6.37, 1.19, 8.53], [5.68, 7.46, 5.48], [8.74, 10.2, 7.85]]}}, "density": {"method": "The volume that VASP's r²SCAN+rVV10 gave after the learned potential's quench.", "known_error": "It was 4% from the measured density (root mean square) in 45 oxide glasses and dense films.", "g_per_cm3": 2.82}, "thermal_conductivity": {"method": "Calculated by the harmonic theory of Allen and Feldman, in r²SCAN+rVV10 without spin, by our plane-wave PAW DFT code. That relaxed the cell's atoms again at its volume, to 0.003 eV/Å, and found its force constants by perturbation theory, at 500 eV and Γ. They were interpolated to 4×4×4 wavevectors, with the long-ranged forces of the Born charges. A mode's diffusivity sums its couplings to the others by the heat flux, and we gave that sum's delta function a Gaussian's standard deviation of 1.5 meV, which is four spacings of the lower half of the modes. The modes have Bose–Einstein statistics, and the structure is frozen at every temperature. Anharmonicity, the long free paths of sound waves, any electrons' heat and a film's interfaces are left out.", "known_error": "It usually reads low, and it failed its check on films. For about 55 bulk oxide glasses at room temperature, it gave a median 0.8 of the measured value, and 0.65 to 1.1 for eight in ten. About a quarter of those were measured as diffusivities, which we multiplied by our own heat capacities. For 19 oxide and nitride films the median was 0.8 too, but that range was 0.5 to 1.6, and it predicted the changes between one laboratory's films no better than assuming none. In–Zn and In–Ga–Zn oxides read 0.45 to 0.75, and no oxide of Hf or Zr could be checked. Other temperatures are nearly unchecked, and the cold values can be much lower still, as Si₃N₄'s was at 100 K.", "at_300_k_w_per_m_k": 1.18, "along_x_y_and_z_at_300_k_w_per_m_k": [1.24, 1.17, 1.14], "by_temperature_w_per_m_k": {"100 K": 0.502, "150 K": 0.757, "200 K": 0.945, "250 K": 1.08, "300 K": 1.18, "400 K": 1.32, "500 K": 1.4, "600 K": 1.45}}, "dielectric_response": {"method": "Perturbation theory in r²SCAN+rVV10 by our DFT code, on a shifted 2×2×2 mesh, with the ions' part from the harmonic modes at Γ. One soft mode can dominate that part in a cell.", "known_error": "These weren't themselves checked against measurements. In 356 oxide cells both constants were a median 2% above those of a method in VASP, whose static constant erred by about 25% against measured oxides. That one was 1.6 to 1.8 times too high for five of nine films with much La or Zr, and only 0.4 to 0.6 of the four highest measured constants, those of Nb₂O₅, SrTa₂O₆, LaLuO₃ and a bismuth borate.", "electronic_dielectric_constant": 2.67, "static_dielectric_constant": 6.91, "mean_born_charges_e": {"Al": 2.74, "N": -2.06, "O": -1.76, "Si": 3.17}}, "run_times": ["r²SCAN+rVV10 relaxation, perturbation theory with a field and Allen–Feldman sums in our DFT code (100 atoms): 385 s on 16 vCPUs (AMD EPYC)."]}